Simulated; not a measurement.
{"formula": "Li3V5O8", "space_group": "C2/m", "property": "refractive index and optical absorption", "method": {"name": "r²SCAN+U by independent particles, moved to HSE06's gap, without excitons, local fields, phonons or spin–orbit coupling", "program": "dft", "known_error": "We have no test on magnets, and in our tests on 54 other crystals with direct gaps over 1.2 eV, it missed the refractive index measured below the gap by 3% on average."}, "notes": ["HSE06 can hold up moments and open a false gap in a compound that is really a metal, as many with one d electron or a mixed valence are.", "The onsets share the error of HSE06's gap. In our tests on seven magnetic oxides of Ti or V, HSE06's gap was 0.9 to 2.2 eV wider than the measured one.", "Coordinates of k are in the reciprocal axes of the conventional cell.", "The remaining notes are on the crystal's structure and ground state.", "In our tests on oxides, the gap in r²SCAN with a U missed measured ones by 0.5 eV on average, and was about as often too wide as too narrow.", "r²SCAN+U can choose the wrong magnetic order, or give one to a crystal that really has none.", "With a U, an order of the d orbitals can distort a crystal far more than it really does."], "caution": "Some of these results are doubtful; see the notes after them.", "values": {"refractive_index_at_long_wavelengths": 2.81, "electronic_permittivity": 8.18, "refractive_index_at_589_nm": 1.43, "refractive_index_at_589_nm_by_polarisation": {"along b": 0.95, "at 54° from c": 0.98, "at 19° from a": 2.35}, "birefringence_at_long_wavelengths": 1.221, "birefringence_at_589_nm": 1.403, "abbe_number": null, "onset_of_direct_absorption_at_1_per_μm_eV": 1.2, "onset_above_band_gap_eV": 0.15, "onset_of_direct_absorption_at_10_per_μm_eV": 1.22, "direct_absorption_at_589_nm_per_μm": 6.4, "efficiency_of_an_ideal_solar_cell_0.5_μm_thick_by_direct_absorption_percent": 27.8}, "structure": {"cell": {"a": 10.239, "b": 5.868, "c": 5.939, "beta": 124.48}, "sites": [["Li", "2a", 0, 0, 0], ["Li", "4e", 0.25, 0.25, 0], ["V", "2b", 0, 0.5, 0], ["V", "2c", 0, 0, 0.5], ["V", "2d", 0, 0.5, 0.5], ["V", "4f", 0.25, 0.25, 0.5], ["O", "4i", 0.2509, 0, 0.7363], ["O", "4i", 0.2525, 0, 0.2667], ["O", "8j", 0.0043, 0.2548, 0.2606]], "relaxed_in": "r²SCAN+U (U = 1 eV on V)", "starting_structure": "a calculated one from the Materials Project"}, "ground_state": {"method": "r²SCAN+U", "program": "dft", "energy_above_hull_meV_per_atom": 6, "magnetic_order": "ferrimagnetic", "kind_of_order_is_decided_in_this_method": false}, "notes_on_the_results": {"notes": ["Every transition is moved up by 0.81 eV, which makes the least direct gap 1.20 eV, as in HSE06. The band gap in HSE06 is 1.05 eV, and without phonons nothing is absorbed between the two.", "The transition across r²SCAN+U's least direct gap, at the zone-boundary point k = (0.5, 0.5, 0), is weak: its Kane energy 2|p|²/m is 0.59 eV, as a mean over polarisations. No transition at that point up to 3.0 eV higher has a mean Kane energy of 1 eV. But absorption is strong just above that gap, so the transition across the least direct gap doesn't describe the edge.", "Some polarisation reaches 1 per μm at 1.20 eV, and at 1.44 eV all of them do, a spread of 0.23 eV. The first polarisation lies along b and the last at 6° from a, 90° apart.", "Up to 8 eV, the mean ε₂, smoothed by 0.1 eV, has peaks of 15 at 1.4 eV, 1.8 at 2.5 eV, 2.0 at 3.3 eV and 2.4 at 5.1 eV.", "Light of 589 nm lies above the direct gap, so the index there is the real part of a complex one, which we haven't tested and which can change fast with the wavelength. The mean index rises by 0.2712 from 656 to 486 nm, for an Abbe number of 1.7, which doesn't count, since the crystal absorbs at or near those wavelengths.", "The mean indices, the absorption, its onsets and the efficiency are from n and k averaged over the three principal polarisations, whose permittivities are the eigenvalues of the complex tensor. The electronic permittivity is the mean of those eigenvalues in the static limit, and so needn't be the mean index squared. At 589 nm the three polarisations have indices of 0.95, 0.98 and 2.35, and coefficients 4πk/λ of 16, 1.9 and 0.80 per μm. The onsets that are given for single polarisations are for linear ones, which needn't be these. Where the polarisations differ much, a real film or powder can be far from their mean, depending on its grains' size and orientation.", "Sunlight (AM1.5G) offers 45.4 mA/cm² above the band gap of 1.05 eV, of which a film 500 nm thick on a mirror, with no reflection at its front, absorbs 39.8 by direct transitions. With only the radiative loss of a perfect absorber with that gap, a film's efficiency would be 27.8%. That is as uncertain as the absorption near the edge.", "The shift exceeds the gap that it corrects, so the strength of the absorption near the edge is uncertain. Where that absorption is strong, the index is uncertain too, even at long wavelengths. In a magnet one shift for all transitions is crude, and those within an ion's own shell, which colour many such crystals, are missing.", "The remaining notes are on the crystal's structure and ground state.", "The crystal's structure is within 0.1 Å of space group R-3m.", "The crystal's relaxation began in space group R-3m with 16 atoms in the primitive cell, and didn't keep that symmetry.", "The magnetic order is undecided, since the lowest states are too close to rank with confidence."]}, "run_times": {"this_property": ["HSE06 single point with band energies (16 atoms, 48 k-points, bands at 5 k-points, spin-polarised): 31 s on 16 vCPUs (AMD EPYC).", "r²SCAN+U single point with independent-particle optics (16 atoms, 300 k-points, 125 bands, k·p interpolation between the k-points, spin-polarised): 90 s on 16 vCPUs (Intel Xeon).", "r²SCAN+U single point with independent-particle optics (16 atoms, 300 k-points, 1 k-point for the optics, 44 empty bands, spin-polarised): 56 s on 16 vCPUs (Intel Xeon).", "Together these used 47 vCPU-minutes."]}}